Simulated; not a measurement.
{"formula": "Na3InAs2", "space_group": "P2_1/c", "property": "Bader charges", "method": {"name": "r²SCAN, with Bader's analysis of the density", "program": "our DFT code", "known_error": "In our tests on over 100 crystals, our DFT code's and VASP's mean charges of an element differed by 0.01 e in the median, and by about 0.3 e at most, in perchlorates, where our DFT code's match a calculation with all the electrons."}, "notes": ["Sites are numbered by element in the order of the structure's list, and are given only where an element's atoms differ by 0.05 e or more.", "A Bader charge is not an oxidation state: in a salt it's usually smaller, and in an alloy it also counts how the atoms share the space.", "Our own script averages the atoms' charges, and gives any maximum of the density on a bond between two like atoms of a non-metal or metalloid to those atoms."], "caution": "The crystal's structure or ground state is in some doubt; see the notes after the results.", "structure": {"cell": {"a": 9.678, "b": 7.517, "c": 15.691, "beta": 92.76}, "sites": [["Na", "4e", 0.0604, 0.0108, 0.3944], ["Na", "4e", 0.1171, 0.1524, 0.046], ["Na", "4e", 0.1783, 0.51, 0.3616], ["Na", "4e", 0.3123, 0.0303, 0.6485], ["Na", "4e", 0.373, 0.1519, 0.2966], ["Na", "4e", 0.4337, 0.5258, 0.6058], ["In", "4e", 0.1374, 0.6516, 0.7089], ["In", "4e", 0.3748, 0.6403, 0.9579], ["As", "4e", 0.093, 0.2117, 0.2255], ["As", "4e", 0.1513, 0.7372, 0.5397], ["As", "4e", 0.3722, 0.2215, 0.4767], ["As", "4e", 0.3776, 0.7406, 0.792]], "relaxed_in": "r²SCAN", "starting_structure": "a measured one from the Crystallography Open Database"}, "values": {"mean_charges_e": {"Na": 0.82, "In": 0.59, "As": -1.52}, "charges_of_unlike_sites_e": {"As1": -1.52, "As2": -1.55, "As3": -1.53, "As4": -1.48}, "mean_basin_volumes_Å3": {"Na": 10.3, "In": 24.2, "As": 43.6}}, "ground_state": {"method": "r²SCAN", "program": "our DFT code", "energy_above_hull_meV_per_atom": 0, "magnetic_order": "none"}, "notes_on_the_results": {"notes": ["The remaining notes are on the crystal's structure and ground state.", "Learned potentials relaxed some other structures of this formula and put them higher, and DFT didn't calculate them, so one may still be lower.", "At its size, the gap in r²SCAN is typically 20 to 40% too narrow, by our tests, and can be under half the real one."]}, "run_times": {"this_property": ["Our DFT code, r²SCAN single point with Bader charges (48 atoms, 36 k-points): 1.7 min on 16 vCPUs (Intel Xeon)."]}}